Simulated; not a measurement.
{"case": "Sc in place of Ni at the interface of NiSi(010) on Si(001)", "method": "The results below are calculated by density functional theory, and not measured. Each follows the name of its functional. The learned potential PET-MAD relaxed 174 starting structures. From its lowest and undistorted sites, r²SCAN in our DFT code (PAW, 500 eV, Gaussian smearing of 0.1 eV) relaxed 19 to 0.02 eV/Å on a shifted 3×3 k-mesh, and gave the listed sites' values on 6×6. The slab has a dipole correction. Its two ends are held, at the distance that PET-MAD's relaxation or else the clean cell gave, unless r²SCAN's stress across it was over 0.3 GPa and so reset that. HSE06, also in our DFT code, ran on the whole cell at r²SCAN's structures. Its value is its difference from r²SCAN on 4×4, added to r²SCAN's. Taking that on 3×3 instead moves the energies and shifts that are given by up to 0.01 eV. For 2 of HSE06's sites our DFT code warned that a state with a gap or unpaired electrons might lie lower, which wasn't pursued. Band edges are the bulk crystal's in the same functional, placed in the cell by the potential at its atoms. For the lower density, only each region's lowest site, and any undistorted rival of a distorted one, were relaxed again by r²SCAN in a wider cell, with spin where they had it and values on 3×3. The meshes leave a change of under about 0.03 eV between the densities unresolved. A site has spin only where a moment is given. Nothing has spin–orbit coupling.", "check_against_measurements": "This method failed its check against measurements: r²SCAN missed 14 segregation and partition energies at silicides and germanides by 0.46 eV (root mean square), against 0.28 eV for guessing zero, though nearly all of those rest on one study each and about half weren't at equilibrium. Its shifts at the lowest site missed 22 measured changes in the effective barrier, mostly at unknown densities of dopant, by 0.26 eV, against 0.29 eV for guessing no change, and had the right sign for only 11 of the 15 that were 0.1 eV or more. No measurement tested the segregation energy from the semiconductor's interior, which site is lowest, the barriers themselves, or any value in HSE06 or at the lower density.", "numerical_checks": "In 24 cases at contacts, r²SCAN single points in VASP came within 0.08 eV of our DFT code's for one segregation energy each and any shift, and a finer k-mesh moved those by up to 0.04 eV. A longer search found no lower site for that energy but for a form of Se in Si that only a dense sheet can take. A slab thinner by a fifth moved four dopants' energies at one contact by up to 0.07 eV from the semiconductor's interior and 0.13 eV from the metal's.", "limits": "This is one ordered interface at 0 K, with one dopant atom in each cell. It has no steps, dislocations, vacancies, clusters or second phases, which can dominate a real sample, and nothing tests whether so much of the dopant would dissolve.", "interface": "Calculated figures here are r²SCAN's, unless another method is named. NiSi (MnP type, space group Pnma, with a = 5.11, b = 3.35 and c = 5.57 Å before straining) is laid with its (010) face on Si(001), and its [0 0 1] direction along the semiconductor's [1 0 0]. The semiconductor has r²SCAN's own lattice, and the contact is strained to fit it, by −2.2% along that direction and +6.6% across it. This orientation was picked because it fits a small cell, and needn't be the one in which a real film grows. The Si ends in a plane of 4 Si. The next plane has 2 Si, and the one over it 4 Ni and 4 Si. At the interface, 2 Si lie off the contact's own sites, and are counted with it. The bonds from the semiconductor to the contact, up to 1.2 times the sum of the covalent radii, are 6 Si–Ni of 2.38 to 2.42 Å and 4 Si–Si of 2.37 to 2.39 Å. The slab has 29 Å of the semiconductor under 16 Å of the contact. The contact's far face is held on the strained crystal's sites, and is bare. Hydrogen closes every bond of the semiconductor's far face. The learned potential PET-MAD searched over where each crystal ends and how the two lie, with single atoms of Ni and Si added or removed, and r²SCAN relaxed 10 of its lowest structures. The lowest of those was taken. Short anneals with that potential then found no lower arrangement of the same atoms. The search may have missed a lower structure, and kept only abrupt ones, so any mixing or further reaction of the two crystals is left out. The structure wasn't compared with a measured one.", "definitions": "The segregation energy is that of the cell with Sc on the lowest site found at the interface, less that with it on the lowest found in one side's interior, both in place of Ni. It is negative where the dopant prefers the interface, which reaches from about 3.8 Å under the boundary to 4.1 Å over it. The boundary is the height at which Si, below, meets NiSi. The energies in sites count from that lowest site at the interface. Every cell is neutral and has one dopant, so in an interior too the dopants form a sheet. Its carriers can pass to the other side, 1 to 2 nm away, so that reference isn't a bulk crystal's at a set Fermi level. The shift is the doped cell's barrier for electrons less the clean cell's, from the electrostatic potential at the deep atoms of each side, so that it includes any band bending in the first 1 to 2 nm. The barrier for holes changes by as much the other way. A barrier lies between the Fermi level and a band edge of bulk Si, and is negative where the Fermi level is in that band. Sc was also tried in place of Si or as an interstitial, with DFT only where the potential put that near the lowest. Sites that replace different atoms are compared at the chemical potentials that the crystals Si and NiSi set.", "warnings": ["Some of these results are doubtful; see the notes after them."], "dopant_density_in_1e14_per_cm2": 1.69, "segregation_energy_eV": {"from the interior of NiSi": {"r2SCAN": -1.77, "HSE06": -1.76}}, "electron_barrier_shift_eV": {"r2SCAN": -0.14, "HSE06": -0.19}, "lowest_site_at_the_interface": {"relaxed_in": "r2SCAN", "place": "the second atomic layer of NiSi", "sort": "in place of Ni", "height_over_the_boundary_A": 1.3, "neighbours": "9 Si at 2.61 to 3.05 Å and 4 Ni at 2.84 to 3.16 Å", "replaces_atom": 90, "moved_off_that_site_A": 0.8, "largest_move_of_another_atom_A": 1.1}, "barriers_eV": {"r2SCAN": {"clean": {"for electrons": 0.51, "for holes": 0.27}, "doped": {"for electrons": 0.37, "for holes": 0.41}}, "HSE06": {"clean": {"for electrons": 0.69, "for holes": 0.46}, "doped": {"for electrons": 0.5, "for holes": 0.65}}}, "at_a_lower_density_in_r2SCAN": {"dopant_density_in_1e14_per_cm2": 0.84, "segregation_energy_eV": {"from the interior of NiSi": -1.55}, "electron_barrier_shift_eV": -0.05, "neighbours_at_the_interface": "9 Si at 2.59 to 3.01 Å and 4 Ni at 2.80 to 3.22 Å"}, "over_all_sorts_of_site_in_r2SCAN": {"lowest_sort": {"at the interface": "in place of Si", "inside Si": "as an interstitial", "inside NiSi": "in place of Si"}, "segregation_energy_eV": {"from the interior of Si": -3.04, "from the interior of NiSi": -0.87}, "electron_barrier_shift_eV": 0.06}, "sites": [{"relaxed_in": "r2SCAN", "place": "the interior of Si", "sort": "as an interstitial", "height_over_the_boundary_A": -15.3, "neighbours": "10 Si at 2.50 to 2.82 Å", "counts_as_the_interface": false, "energy_eV": {"r2SCAN": 2.64}, "raises_the_upper_ends_levels_against_the_lowers_by_eV": {"r2SCAN": 0.42}}, {"relaxed_in": "r2SCAN", "place": "the second atomic layer of NiSi", "sort": "in place of Ni", "height_over_the_boundary_A": 1.1, "neighbours": "7 Si at 2.58 to 3.05 Å and 3 Ni at 2.74 to 3.29 Å", "replaces_atom": 87, "moved_off_that_site_A": 0.5, "largest_move_of_another_atom_A": 0.6, "counts_as_the_interface": true, "energy_eV": {"r2SCAN": 0.37}, "electron_barrier_shift_eV": {"r2SCAN": -0.01}}, {"relaxed_in": "r2SCAN", "place": "the second atomic layer of NiSi", "sort": "in place of Ni", "height_over_the_boundary_A": 1.3, "neighbours": "9 Si at 2.61 to 3.05 Å and 4 Ni at 2.84 to 3.16 Å", "replaces_atom": 90, "moved_off_that_site_A": 0.8, "largest_move_of_another_atom_A": 1.1, "counts_as_the_interface": true, "energy_eV": {"r2SCAN": 0.0, "HSE06": 0.0}, "electron_barrier_shift_eV": {"r2SCAN": -0.14, "HSE06": -0.19}}, {"relaxed_in": "r2SCAN", "place": "the third atomic layer of NiSi", "sort": "in place of Ni", "height_over_the_boundary_A": 2.5, "neighbours": "8 Si at 2.68 to 3.11 Å and 4 Ni at 2.75 to 3.21 Å", "replaces_atom": 89, "moved_off_that_site_A": 0.8, "largest_move_of_another_atom_A": 1.6, "counts_as_the_interface": true, "energy_eV": {"r2SCAN": 0.24}, "electron_barrier_shift_eV": {"r2SCAN": 0.08}}, {"relaxed_in": "r2SCAN", "place": "the third atomic layer of NiSi", "sort": "in place of Si", "height_over_the_boundary_A": 2.9, "neighbours": "7 Ni at 2.61 to 3.30 Å and 9 Si at 2.69 to 3.28 Å", "replaces_atom": 93, "moved_off_that_site_A": 0.4, "largest_move_of_another_atom_A": 1.1, "counts_as_the_interface": true, "energy_eV": {"r2SCAN": -0.4, "HSE06": -0.36}, "electron_barrier_shift_eV": {"r2SCAN": 0.06, "HSE06": 0.1}}, {"relaxed_in": "r2SCAN", "place": "the interior of NiSi", "sort": "in place of Ni", "height_over_the_boundary_A": 8.1, "neighbours": "6 Si at 2.54 to 2.70 Å and 7 Ni at 2.67 to 3.31 Å", "replaces_atom": 131, "largest_move_of_another_atom_A": 0.7, "counts_as_the_interface": false, "energy_eV": {"r2SCAN": 1.77, "HSE06": 1.76}}, {"relaxed_in": "r2SCAN", "place": "the interior of NiSi", "sort": "in place of Ni", "height_over_the_boundary_A": 8.1, "neighbours": "7 Si at 2.58 to 3.16 Å and 6 Ni at 2.59 to 3.24 Å", "replaces_atom": 131, "counts_as_the_interface": false, "energy_eV": {"r2SCAN": 2.01}}, {"relaxed_in": "r2SCAN", "place": "the interior of NiSi", "sort": "in place of Si", "height_over_the_boundary_A": 8.1, "neighbours": "7 Ni at 2.54 to 3.07 Å and 8 Si at 2.84 to 3.15 Å", "replaces_atom": 138, "counts_as_the_interface": false, "energy_eV": {"r2SCAN": 0.47}}, {"relaxed_in": "r2SCAN", "place": "the interior of NiSi", "sort": "in place of Ni", "height_over_the_boundary_A": 9.7, "neighbours": "6 Si at 2.54 to 2.69 Å and 6 Ni at 2.66 to 3.29 Å", "replaces_atom": 133, "largest_move_of_another_atom_A": 0.7, "counts_as_the_interface": false, "energy_eV": {"r2SCAN": 1.95}}, {"relaxed_in": "r2SCAN", "place": "the interior of NiSi", "sort": "in place of Si", "height_over_the_boundary_A": 9.7, "neighbours": "7 Ni at 2.52 to 3.09 Å and 7 Si at 2.84 to 3.17 Å", "replaces_atom": 136, "counts_as_the_interface": false, "energy_eV": {"r2SCAN": 0.62}}], "change_in_an_electrons_potential_energy": {"about": "In r²SCAN, with the dopant on that lowest site: the median over the other atoms in slices of 4 Å, against the deep atoms of Si.", "height_over_the_boundary_A": [-29, -26, -22, -18, -14, -10, -6, -2, 2, 6, 10, 14, 16], "eV": [0.0, 0.0, 0.0, 0.0, 0.0, 0.0, -0.01, 0.01, 0.19, 0.13, 0.14, 0.13, 0.14]}, "structures": {"about": "Cartesian positions in Å, both relaxed in r²SCAN. The doped one has the lowest site at the interface, and began from PET-MAD's relaxed structure. Atoms count from 1.", "cell": [[7.6993, 0.0, 0.0], [0.0, 7.6993, 0.0], [0.0, 0.0, 59.3897]], "boundary_z": 36.74, "held_atoms": [1, 2, 9, 10, 17, 18, 25, 26, 33, 34, 35, 36, 37, 38, 39, 40, 147, 148, 149, 150, 151, 152, 153, 154, 171, 172, 173, 174, 175, 176, 177, 178], "clean": ["Si 3.556 3.858 7.799", "Si 3.904 5.784 9.083", "Si 5.825 1.932 10.444", "Si 5.786 3.856 11.804", "Si 0.011 0.006 13.166", "Si 0.012 1.930 14.528", "Si 1.937 5.778 15.891", "Si 1.935 0.003 17.253", "Si 3.557 0.009 7.796", "Si 3.905 1.933 9.083", "Si 5.825 5.782 10.444", "Si 5.786 0.007 11.805", "Si 0.011 3.855 13.166", "Si 0.012 5.779 14.528", "Si 1.937 1.929 15.890", "Si 1.935 3.853 17.253", "Si 7.407 3.858 7.796", "Si 0.055 5.782 9.083", "Si 1.975 1.932 10.444", "Si 1.937 3.856 11.805", "Si 3.861 0.006 13.166", "Si 3.862 1.930 14.528", "Si 5.786 5.778 15.890", "Si 5.784 0.003 17.253", "Si 7.406 0.008 7.799", "Si 0.055 1.934 9.083", "Si 1.975 5.782 10.444", "Si 1.936 0.007 11.805", "Si 3.861 3.855 13.166", "Si 3.862 5.780 14.528", "Si 5.786 1.929 15.891", "Si 5.784 3.853 17.253", "H 2.082 3.857 7.602", "H 4.118 3.859 6.424", "H 2.084 0.009 7.591", "H 4.127 0.008 6.425", "H 0.279 3.859 6.425", "H 5.935 3.858 7.588", "H 5.932 0.008 7.600", "H 0.270 0.008 6.425", "Si 3.859 3.852 18.615", "Si 3.857 5.776 19.977", "Si 5.782 1.925 21.340", "Si 5.781 3.850 22.701", "Si 0.006 -0.002 24.063", "Si 0.001 1.922 25.426", "Si 1.928 5.769 26.794", "Si 1.928 0.003 28.147", "Si 3.855 3.844 29.509", "Si 3.859 0.002 18.615", "Si 3.858 1.926 19.977", "Si 5.782 5.775 21.338", "Si 5.780 -0.001 22.702", "Si 0.005 3.848 24.064", "Si 0.007 5.772 25.425", "Si 1.929 1.922 26.781", "Si 1.926 3.838 28.152", "Si 3.848 -0.007 29.513", "Si 0.009 3.852 18.615", "Si 0.008 5.776 19.977", "Si 1.932 1.925 21.338", "Si 1.931 3.848 22.702", "Si 3.855 -0.002 24.064", "Si 3.857 1.923 25.425", "Si 5.779 5.772 26.781", "Si 5.776 7.688 28.152", "Si -0.002 3.842 29.513", "Si 0.010 0.002 18.615", "Si 0.008 1.926 19.977", "Si 1.932 5.774 21.340", "Si 1.931 0.001 22.701", "Si 3.856 3.848 24.063", "Si 3.851 5.772 25.426", "Si 5.778 1.919 26.794", "Si 5.778 3.852 28.147", "Si 0.005 -0.005 29.509", "Si 3.829 5.765 30.875", "Si 5.771 1.904 32.279", "Si 5.777 3.892 33.576", "Si 0.016 0.007 34.948", "Si 7.343 1.905 36.366", "Si 3.870 1.921 30.871", "Si 5.776 5.771 32.189", "Si 5.762 7.633 33.616", "Si 7.671 3.826 34.983", "Si 0.278 5.784 36.328", "Ni 5.711 1.511 38.063", "Ni 5.641 5.404 40.013", "Ni 7.067 2.993 39.952", "Ni 7.149 6.713 38.418", "Si 4.907 7.123 38.496", "Si 7.265 0.743 39.878", "Si 0.269 5.192 39.936", "Si 5.413 3.681 38.493", "Ni 5.702 1.501 41.604", "Ni 5.645 5.414 43.167", "Ni 7.077 2.988 43.218", "Ni 7.123 6.811 41.546", "Si 4.842 7.041 41.595", "Si 7.313 0.703 43.198", "Si 0.212 5.178 43.202", "Si 5.453 3.766 41.587", "Si 5.757 5.413 37.058", "Si 7.679 1.916 30.875", "Si 1.922 5.754 32.279", "Si 1.927 0.042 33.577", "Si 3.866 3.857 34.947", "Si 3.494 5.755 36.365", "Si 0.021 5.770 30.871", "Si 1.927 1.921 32.189", "Si 1.912 3.784 33.616", "Si 3.821 7.676 34.983", "Si 4.127 1.934 36.328", "Ni 1.861 5.361 38.063", "Ni 1.791 1.555 40.013", "Ni 3.217 6.843 39.952", "Ni 3.299 2.863 38.418", "Si 1.058 3.274 38.496", "Si 3.416 4.592 39.878", "Si 4.119 1.342 39.936", "Si 1.563 7.531 38.493", "Ni 1.852 5.351 41.604", "Ni 1.795 1.564 43.167", "Ni 3.227 6.838 43.218", "Ni 3.274 2.961 41.546", "Si 0.992 3.191 41.595", "Si 3.464 4.552 43.198", "Si 4.061 1.329 43.202", "Si 1.604 7.615 41.587", "Si 1.907 1.563 37.058", "Ni 1.836 5.368 44.813", "Ni 1.794 1.559 46.457", "Ni 3.224 6.838 46.417", "Ni 3.272 2.939 44.824", "Si 1.011 3.174 44.820", "Si 3.465 4.565 46.432", "Si 4.068 1.321 46.430", "Si 1.603 7.654 44.816", "Ni 1.843 5.353 48.039", "Ni 1.795 1.554 49.633", "Ni 3.222 6.834 49.646", "Ni 3.274 2.944 48.051", "Si 0.991 3.185 48.040", "Si 3.461 4.565 49.681", "Si 4.069 1.315 49.676", "Si 1.602 7.620 48.042", "Ni 1.846 5.352 51.273", "Ni 1.801 1.547 52.890", "Ni 3.231 6.826 52.890", "Ni 3.276 2.932 51.273", "Si 1.002 3.167 51.273", "Si 3.466 4.553 52.890", "Si 4.075 1.312 52.890", "Si 1.611 7.626 51.273", "Ni 5.685 1.518 44.813", "Ni 5.644 5.409 46.457", "Ni 7.074 2.988 46.417", "Ni 7.122 6.789 44.824", "Si 4.860 7.024 44.820", "Si 7.315 0.715 46.432", "Si 0.219 5.170 46.430", "Si 5.453 3.804 44.816", "Ni 5.693 1.503 48.039", "Ni 5.645 5.404 49.633", "Ni 7.072 2.984 49.646", "Ni 7.124 6.794 48.051", "Si 4.840 7.035 48.040", "Si 7.311 0.716 49.681", "Si 0.220 5.164 49.676", "Si 5.452 3.770 48.042", "Ni 5.695 1.502 51.273", "Ni 5.651 5.397 52.890", "Ni 7.080 2.977 52.890", "Ni 7.125 6.782 51.273", "Si 4.851 7.017 51.273", "Si 7.315 0.703 52.890", "Si 0.225 5.162 52.890", "Si 5.460 3.776 51.273"], "doped": ["Si 3.556 3.858 7.682", "Si 3.904 5.784 8.966", "Si 5.823 1.907 10.327", "Si 5.774 3.825 11.688", "Si -0.004 -0.046 13.051", "Si -0.010 1.872 14.414", "Si 1.912 5.700 15.777", "Si 1.902 -0.081 17.140", "Si 3.557 0.009 7.679", "Si 3.905 1.933 8.966", "Si 5.822 5.757 10.327", "Si 5.774 -0.025 11.689", "Si -0.004 3.804 13.051", "Si -0.010 5.721 14.414", "Si 1.912 1.851 15.777", "Si 1.902 3.769 17.140", "Si 7.407 3.858 7.679", "Si 0.055 5.782 8.966", "Si 1.972 1.907 10.327", "Si 1.924 3.825 11.689", "Si 3.846 -0.046 13.051", "Si 3.839 1.872 14.414", "Si 5.761 5.700 15.777", "Si 5.752 -0.082 17.140", "Si 7.406 0.008 7.682", "Si 0.055 1.934 8.965", "Si 1.972 5.756 10.327", "Si 1.924 -0.025 11.689", "Si 3.846 3.804 13.051", "Si 3.839 5.722 14.414", "Si 5.761 1.851 15.777", "Si 5.752 3.769 17.141", "H 2.082 3.857 7.485", "H 4.118 3.859 6.307", "H 2.084 0.009 7.473", "H 4.127 0.008 6.308", "H 0.279 3.859 6.308", "H 5.935 3.858 7.471", "H 5.932 0.008 7.483", "H 0.270 0.008 6.307", "Si 3.824 3.747 18.504", "Si 3.814 5.665 19.867", "Si 5.736 1.793 21.229", "Si 5.727 3.711 22.590", "Si -0.051 -0.159 23.958", "Si -0.062 1.760 25.322", "Si 1.860 5.581 26.681", "Si 1.851 -0.194 28.033", "Si 3.774 3.634 29.419", "Si 3.824 -0.103 18.502", "Si 3.815 1.814 19.866", "Si 5.737 5.644 21.229", "Si 5.727 -0.138 22.594", "Si -0.051 3.688 23.953", "Si -0.059 5.604 25.315", "Si 1.864 1.740 26.679", "Si 1.854 3.651 28.051", "Si 3.769 -0.232 29.394", "Si -0.026 3.747 18.504", "Si -0.034 5.666 19.867", "Si 1.887 1.793 21.228", "Si 1.878 3.710 22.592", "Si 3.800 -0.157 23.959", "Si 3.795 1.762 25.322", "Si 5.712 5.584 26.675", "Si 5.703 7.496 28.042", "Si -0.071 3.645 29.421", "Si -0.026 -0.103 18.503", "Si -0.035 1.815 19.866", "Si 1.887 5.644 21.232", "Si 1.878 -0.136 22.595", "Si 3.800 3.690 23.954", "Si 3.788 5.607 25.318", "Si 5.713 1.742 26.694", "Si 5.704 3.666 28.056", "Si -0.071 -0.213 29.400", "Si 3.752 5.556 30.785", "Si 5.671 1.645 32.143", "Si 5.637 3.613 33.430", "Si -0.090 -0.290 34.896", "Si 7.320 1.697 36.322", "Si 3.772 1.679 30.752", "Si 5.700 5.547 32.104", "Si 5.670 7.411 33.536", "Si 7.558 3.470 34.758", "Si 0.118 5.316 36.136", "Ni 5.687 1.623 38.056", "Ni 5.687 5.538 39.826", "Ni 6.927 3.159 40.039", "Sc 7.585 7.215 37.939", "Si 4.868 7.293 38.479", "Si 7.129 0.938 40.085", "Si 0.365 5.179 39.847", "Si 5.284 3.738 38.535", "Ni 5.667 1.686 41.709", "Ni 5.680 5.469 43.219", "Ni 7.098 3.043 43.221", "Ni 7.251 6.739 41.476", "Si 5.068 7.140 41.676", "Si 7.328 0.712 43.165", "Si 0.230 5.203 43.219", "Si 5.368 3.958 41.559", "Si 5.650 5.462 37.123", "Si 7.595 1.700 30.765", "Si 1.844 5.556 32.199", "Si 1.850 -0.175 33.547", "Si 3.758 3.613 34.845", "Si 3.475 5.519 36.234", "Si -0.055 5.572 30.783", "Si 1.837 1.670 32.088", "Si 1.842 3.546 33.478", "Si 3.763 7.505 34.942", "Si 4.046 1.778 36.313", "Ni 1.703 5.040 37.795", "Ni 1.770 1.214 39.687", "Ni 3.399 6.900 40.282", "Ni 3.226 2.841 38.450", "Si 0.883 3.089 38.532", "Si 3.237 4.679 39.803", "Si 4.129 1.417 40.033", "Si 2.564 7.023 38.198", "Ni 1.861 5.343 41.622", "Ni 1.776 1.608 43.180", "Ni 3.267 6.887 43.127", "Ni 3.227 3.007 41.506", "Si 0.972 3.185 41.542", "Si 3.483 4.587 43.200", "Si 4.017 1.413 43.227", "Si 1.641 7.653 41.565", "Si 1.895 1.358 37.214", "Ni 1.857 5.414 44.798", "Ni 1.809 1.585 46.452", "Ni 3.228 6.869 46.436", "Ni 3.279 2.986 44.849", "Si 1.013 3.213 44.827", "Si 3.470 4.608 46.444", "Si 4.089 1.342 46.417", "Si 1.625 7.683 44.803", "Ni 1.843 5.374 48.049", "Ni 1.798 1.567 49.637", "Ni 3.226 6.843 49.644", "Ni 3.283 2.962 48.039", "Si 1.000 3.205 48.042", "Si 3.464 4.570 49.682", "Si 4.070 1.329 49.675", "Si 1.606 7.646 48.044", "Ni 1.846 5.352 51.273", "Ni 1.801 1.547 52.890", "Ni 3.231 6.826 52.890", "Ni 3.276 2.932 51.273", "Si 1.002 3.167 51.273", "Si 3.466 4.553 52.890", "Si 4.075 1.312 52.890", "Si 1.611 7.626 51.273", "Ni 5.699 1.544 44.783", "Ni 5.652 5.440 46.450", "Ni 7.077 3.018 46.425", "Ni 7.132 6.838 44.841", "Si 4.845 7.057 44.810", "Si 7.323 0.755 46.436", "Si 0.235 5.198 46.422", "Si 5.462 3.825 44.821", "Ni 5.697 1.523 48.044", "Ni 5.649 5.415 49.638", "Ni 7.075 2.994 49.644", "Ni 7.131 6.814 48.041", "Si 4.852 7.055 48.046", "Si 7.313 0.722 49.683", "Si 0.219 5.178 49.678", "Si 5.458 3.796 48.040", "Ni 5.695 1.502 51.273", "Ni 5.651 5.397 52.890", "Ni 7.080 2.977 52.890", "Ni 7.125 6.782 51.273", "Si 4.851 7.017 51.273", "Si 7.315 0.703 52.890", "Si 0.225 5.162 52.890", "Si 5.460 3.776 51.273"]}, "notes_on_the_results": {"warnings": ["At the interface r²SCAN puts Sc 0.40 eV lower in place of Si, so the main values aren't those of its lowest site.", "Inside NiSi, the lowest site is a distorted one only at the higher density, and the lower density's values take an undistorted one.", "The cell is so narrow that on a main site, in r²SCAN, Sc presses one of its neighbours to 2.34 Å from one of its copy's, against 3.37 Å in the clean cell. So the results may be far from a lone dopant's.", "Inside NiSi, r²SCAN puts Sc 1.30 eV lower in place of Si, so the main value from there isn't counted from its lowest site.", "In r²SCAN the segregation energy from NiSi changes by +0.22 eV at the lower density, so the main value isn't a lone dopant's."]}, "run_times": ["r²SCAN relaxation in our DFT code, 37 runs (178 to 356 atoms): 168 to 1,140 s each on 16 vCPUs (AMD EPYC, Intel Xeon).", "search of the dopant's sites with the learned potential PET-MAD (178 atoms): 813 s on 16 vCPUs (Intel Xeon).", "r²SCAN single point in our DFT code, 22 runs (2 to 179 atoms): 3 to 815 s each on 16 vCPUs (AMD EPYC).", "run in our DFT code that needed a larger machine (179 atoms): 772 s on 16 vCPUs (AMD EPYC).", "r²SCAN relaxation in our DFT code, 5 runs (179 to 356 atoms): 277 to 852 s each on 32 vCPUs (AMD EPYC).", "run in our DFT code that needed a larger machine (179 atoms): 929 s on 32 vCPUs (AMD EPYC).", "r²SCAN single point in our DFT code (179 atoms): 2,278 s on 60 vCPUs (Intel Xeon).", "HSE06 single point in our DFT code, 4 runs (178 atoms): 559 to 882 s each on 60 vCPUs (Intel Xeon).", "HSE06 single point in our DFT code, 4 runs (178 atoms): 417 to 486 s each on 32 vCPUs (AMD EPYC).", "HSE06 single point in our DFT code (2 atoms): 7 s on 16 vCPUs (AMD EPYC).", "HSE06 single point in our DFT code (8 atoms): 61 s on 16 vCPUs (AMD EPYC).", "r²SCAN single point in our DFT code, 4 runs (356 atoms): 265 to 435 s each on 32 vCPUs (AMD EPYC).", "r²SCAN band edges of a bulk crystal in our DFT code, 2 runs (2 atoms): 5 s each on 16 vCPUs (AMD EPYC).", "HSE06 band edges of a bulk crystal in our DFT code (2 atoms): 7 s on 16 vCPUs (AMD EPYC)."]}